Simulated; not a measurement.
{"formula": "Hf2ZrNiPd3As4", "space_group": "Pm", "property": "electric field gradients and quadrupole couplings", "method": {"name": "r²SCAN", "program": "our DFT code", "known_error": "In our tests on 74 crystals, 83 quadrupole couplings of various elements lay typically 10% from the measured ones, and within 25% four times in five, though small ones can be far off."}, "notes": ["The gradients are for atoms at rest. Vzz is the tensor's principal value of largest size. A coupling is the size of eQVzz/h, for the isotope's tabulated quadrupole moment Q (Stone, IAEA, INDC(NDS)-0833, 2021). A site's number counts its element's sites in the structure's order.", "Spin–orbit coupling is left out, which can move the gradients at and beside Hf. In our tests it moved some heavy elements' by next to nothing, and Bi's in Bi₂Se₃ by over half.", "The gradient at Ni is less sure than the known error says. In our repeats of gradients over 0.3 × 10²¹ V/m² that passed our other checks, our DFT code's and VASP's sizes differed by over a quarter at 17 of 48 sites of Ni and 12 of 44 of Ir, against 4% of all others."], "caution": "Some of these results are doubtful; see the notes after them.", "structure": {"cell": {"a": 6.59, "b": 3.882, "c": 7.515, "beta": 90.2}, "sites": [["Hf", "1a", 0, 0, 0], ["Hf", "1b", 0.4368, 0.5, 0.5178], ["Zr", "1a", 0.5108, 0, 0.1364], ["Ni", "1a", 0.5954, 0, 0.7663], ["Pd", "1a", 0.1071, 0, 0.3856], ["Pd", "1b", 0.3427, 0.5, 0.8834], ["Pd", "1b", 0.8141, 0.5, 0.2577], ["As", "1a", 0.203, 0, 0.7011], ["As", "1a", 0.7157, 0, 0.4665], ["As", "1b", 0.2191, 0.5, 0.1981], ["As", "1b", 0.7335, 0.5, 0.9147]], "relaxed_in": "r²SCAN", "starting_structure": "a calculated one from the Open Quantum Materials Database"}, "values": {"sites": {"Hf1": {"Vzz_1e21_V_per_m2": -10.3, "asymmetry": 0.43, "isotope": "177Hf", "quadrupole_coupling_size_MHz": 843, "highest_NQR_line_MHz": 177}, "Hf2": {"Vzz_1e21_V_per_m2": 13.2, "asymmetry": 0.86, "isotope": "177Hf", "quadrupole_coupling_size_MHz": 1075, "highest_NQR_line_MHz": 212}, "Zr": {"Vzz_1e21_V_per_m2": -3.15, "asymmetry": 0.32, "isotope": "91Zr", "quadrupole_coupling_size_MHz": 13.4, "highest_NQR_line_MHz": 3.94}, "Ni": {"Vzz_1e21_V_per_m2": -2.47, "asymmetry": 0.28, "isotope": "61Ni", "quadrupole_coupling_size_MHz": 9.66, "highest_NQR_line_MHz": 4.89}, "Pd1": {"Vzz_1e21_V_per_m2": null}, "Pd2": {"Vzz_1e21_V_per_m2": null}, "Pd3": {"Vzz_1e21_V_per_m2": null}, "As1": {"Vzz_1e21_V_per_m2": -14.5, "asymmetry": 0.83, "Vzz_axis": "towards a neighbouring Hf", "isotope": "75As", "quadrupole_coupling_size_MHz": 109, "highest_NQR_line_MHz": 60.6}, "As2": {"Vzz_1e21_V_per_m2": 2.69, "asymmetry": 0.79, "Vzz_axis": "at 39° to its shortest bond (to Ni)", "isotope": "75As", "quadrupole_coupling_size_MHz": 20.2, "highest_NQR_line_MHz": 11.1}, "As3": {"Vzz_1e21_V_per_m2": 6.0, "asymmetry": 0.17, "Vzz_axis": "towards a neighbouring Pd", "isotope": "75As", "quadrupole_coupling_size_MHz": 45.1, "highest_NQR_line_MHz": 22.7}, "As4": {"Vzz_1e21_V_per_m2": 12.0, "asymmetry": 0.15, "Vzz_axis": "towards a neighbouring Pd", "isotope": "75As", "quadrupole_coupling_size_MHz": 90.1, "highest_NQR_line_MHz": 45.2}}}, "ground_state": {"method": "r²SCAN", "program": "our DFT code", "energy_above_hull_meV_per_atom": 18, "magnetic_order": "none"}, "notes_on_the_results": {"notes": ["In 10²¹ V/m², Vzz comes out as −2.94 (asymmetry 0.15) at Pd1, +3.74 (asymmetry 0.28) at Pd2 and +1.94 (asymmetry 0.85) at Pd3. That isn't given as a value, since it's what is left of large parts that cancel, on which our codes have disagreed.", "By Löwdin's projections, As1's p orbital along the axis of Vzz holds 1.35 electrons, and the two across it 1.22 each on average; As3's p orbital along the axis of Vzz holds 1.27 electrons, and the two across it 1.30 each on average; As4's p orbital along the axis of Vzz holds 1.19 electrons, and the two across it 1.32 each on average. These counts move charge from anions to cations, so they compare only between sites with like neighbours, and to about 0.03 electron. In our tests an imbalance of under 0.2 electron followed the gradient poorly.", "At Hf1, Hf2, Zr and Ni, a coarser mesh of k-points may change the gradient by up to a quarter, or by 0.04 × 10²¹ V/m² where it is small.", "Where the asymmetry is near 1, Vzz's sign and axis say little."]}, "run_times": {"this_property": ["Our DFT code, r²SCAN single point with electric field gradients, 2 runs (11 atoms): 33 s (450 k-points) and 59 s (924 k-points) on 16 vCPUs (AMD EPYC).", "Our DFT code, r²SCAN single point (11 atoms, 450 k-points): 40 s on 16 vCPUs (AMD EPYC).", "Together these used 35 vCPU-minutes."]}}